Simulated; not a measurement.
{"formula": "C17H12N2O", "space_group": "P-1", "property": "orbital make-up of the electronic states", "method": {"name": "r²SCAN+rVV10, with Löwdin's projections of the states", "program": "our DFT code", "known_error": "In our tests on 61 crystals, our DFT code and VASP agreed within 0.05 eV on a centre and 1 point on a share nine times in ten, but another choice of orbitals often changes a share by 10 to 60% of itself, and typically moves a centre by 0.1 eV, or by 0.3 for an early metal's d and 0.7 for a metal's p."}, "notes": ["Our DFT code projects the states on free atoms' orbitals, made orthogonal by Löwdin's method, and our own script averages over energy, so counts and shares are approximate.", "A shell's centre is the mean energy of the middle 80% of its filled states, over all its element's atoms, and its marks are the means around their 10% and 90% points. Its count includes its share of the bonds, so a formally empty shell has one too.", "What a shell has below the lowest energy that is counted, as in the 2s bands of N, O and F, is left out, so its count can be short.", "Energies are from the valence-band top, and states are counted down to −12 eV. A shell may have gaps between its marks, so its centre is a mean and needn't be a level. Weight in a distant band can pull a mark far out, and the centre too.", "The shares of the highest filled and the lowest empty state are means over any states that are degenerate with them. Those within 0.3 eV can differ, since a flatter band nearby can outweigh that state.", "The rest of the states lies in shells that aren't named, such as most elements' outer s, or in no orbital, as between the atoms."], "caution": "The crystal's structure or ground state is in some doubt; see the notes after the results.", "values": {"filled_shells": {"C 2p": {"electrons_per_atom": 2.7, "centre_eV": -4.66, "lower_mark_eV": -9.2, "upper_mark_eV": -0.9}, "H 1s": {"electrons_per_atom": 0.7, "centre_eV": -5.43, "lower_mark_eV": -9.2, "upper_mark_eV": -2.6}, "O 2p": {"electrons_per_atom": 4.1, "centre_eV": -4.66, "lower_mark_eV": -8.4, "upper_mark_eV": -1.2}, "N 2p": {"electrons_per_atom": 3.5, "centre_eV": -3.54, "lower_mark_eV": -4.8, "upper_mark_eV": -2.1}}, "shares_within_0.3_eV_of_the_valence_band_top_percent": {"C 2p": 70, "O 2p": 17, "N 2p": 8, "H 1s": 4, "the rest": 1}, "shares_within_0.3_eV_of_the_conduction_band_bottom_percent": {"C 2p": 79, "N 2p": 17, "O 2p": 1, "the rest": 3}, "shares_of_the_highest_filled_state_percent": {"C 2p": 61, "O 2p": 24, "N 2p": 11, "H 1s": 3, "the rest": 1}, "shares_of_the_lowest_empty_state_percent": {"C 2p": 79, "N 2p": 17, "O 2p": 1, "the rest": 3}}, "structure": {"cell": {"a": 6.863, "b": 9.302, "c": 10.83, "alpha": 98.78, "beta": 106.42, "gamma": 103}, "sites": [["C", "2i", 0.0331, 0.1174, 0.257], ["C", "2i", 0.0418, 0.9689, 0.2547], ["C", "2i", 0.0589, 0.1473, 0.8735], ["C", "2i", 0.1404, 0.2309, 0.3717], ["C", "2i", 0.1554, 0.9343, 0.3693], ["C", "2i", 0.2034, 0.4155, 0.9478], ["C", "2i", 0.2222, 0.4092, 0.0783], ["C", "2i", 0.253, 0.1957, 0.4861], ["C", "2i", 0.2452, 0.5574, 0.781], ["C", "2i", 0.2588, 0.0471, 0.4848], ["C", "2i", 0.2685, 0.5581, 0.916], ["C", "2i", 0.2675, 0.6414, 0.5854], ["C", "2i", 0.3007, 0.5419, 0.1767], ["C", "2i", 0.3195, 0.6718, 0.725], ["C", "2i", 0.347, 0.6899, 0.0189], ["C", "2i", 0.3622, 0.6827, 0.1474], ["C", "2i", 0.4464, 0.8208, 0.7939], ["H", "2i", 0.0578, 0.8491, 0.0754], ["H", "2i", 0.0585, 0.8564, 0.8319], ["H", "2i", 0.1346, 0.3465, 0.3729], ["H", "2i", 0.194, 0.1205, 0.9379], ["H", "2i", 0.1554, 0.4504, 0.7108], ["H", "2i", 0.1616, 0.8189, 0.3688], ["H", "2i", 0.1781, 0.3016, 0.104], ["H", "2i", 0.3347, 0.2839, 0.5759], ["H", "2i", 0.3115, 0.5359, 0.2775], ["H", "2i", 0.3442, 0.0181, 0.5739], ["H", "2i", 0.3926, 0.8002, 0.9978], ["H", "2i", 0.4195, 0.7863, 0.2241], ["O", "2i", 0.1284, 0.293, 0.8469], ["N", "2i", 0.2219, 0.6144, 0.4713], ["N", "2i", 0.4498, 0.0571, 0.1511]], "relaxed_in": "r²SCAN+rVV10", "starting_structure": "a measured one from the Crystallography Open Database"}, "ground_state": {"method": "r²SCAN+rVV10", "program": "our DFT code", "energy_above_hull_meV_per_atom": 273, "magnetic_order": "none"}, "notes_on_the_results": {"notes": ["The remaining notes are on the crystal's structure and ground state.", "Its volume ends 8% smaller than in the measured structure from which it began. The calculation leaves out thermal and zero-point expansion.", "In our tests on crystals of molecules, so narrow a gap in r²SCAN+rVV10 was typically 25 to 40% narrower than HSE06's, which may itself be too narrow."]}, "run_times": {"this_property": ["Our DFT code, r²SCAN+rVV10 single point with density of states (64 atoms, 36 k-points, 378-point k-mesh for the density of states): 5.5 min on 16 vCPUs (AMD EPYC)."]}}